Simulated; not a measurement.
{"formula": "CdSiAsP", "space_group": "I2_12_12_1", "property": "band gap under pressure", "method": {"name": "r²SCAN, from cells of slightly less and more volume with the shape and atoms relaxed, at 0 K", "program": "dft", "known_error": "In our tests of r²SCAN on nine mostly stiff crystals without moments, the gap's dE/d ln V was on average 1.0 eV from the measured one and its dE/dP 7 meV per GPa, though a soft crystal's error per GPa can be many times that."}, "notes": ["The remaining notes are on the crystal's structure and ground state.", "The gap in r²SCAN is typically 20 to 30% too narrow, by our tests."], "caution": "Some of these results are doubtful; see the notes after them.", "values": {"gap_slope_with_pressure_meV_per_GPa": null, "gap_slope_with_log_volume_eV": null, "least_direct_gap_slope_with_log_volume_eV": null, "hydrostatic_bulk_modulus_GPa": 75.1}, "structure": {"cell": {"a": 5.765, "b": 5.845, "c": 10.705}, "sites": [["Cd", "4c", 0, 0.25, 0.1172], ["Si", "4c", 0, 0.25, 0.6209], ["As", "4a", 0.2882, 0, 0.25], ["P", "4b", 0.25, 0.5486, 0]], "relaxed_in": "r²SCAN", "starting_structure": "a calculated one, made by putting other elements into a structure from the Materials Project or the Crystallography Open Database and relaxing it with the learned potential PET-OMat"}, "ground_state": {"method": "r²SCAN", "program": "dft", "energy_above_hull_meV_per_atom": 6, "band_gap_eV": 1.49, "magnetic_order": "none"}, "notes_on_the_results": {"notes": ["With 2% less and more volume (steps of 0.02 in ln V), and the shape and atoms relaxed, the pressure changes by +1.57 and −1.43 GPa, which is a bulk modulus of 75.1 GPa. Each 1% of volume changes a by 0.32%, b by 0.30% and c by 0.38%.", "The r²SCAN gap changes by −33 meV when squeezed and by +2 meV when stretched. Those make no single slope. The squeezed side alone gives a dE/d ln V of 1.65 eV and the stretched side 0.12, and neither counts as a result.", "The least direct gap changes by −33 meV when squeezed and by +2 meV when stretched. Those make no single slope. The squeezed side alone gives a dE/d ln V of 1.65 eV and the stretched side 0.12, and neither counts as a result."]}, "run_times": {"this_property": ["r²SCAN relaxation in a fixed cell, 6 runs (8 atoms, 240 k-points): from 6 s (1 step) to 32 s (4 steps) on 16 vCPUs, summing to 1.9 min.", "r²SCAN single point with band energies, 3 runs (8 atoms, 72 k-points, bands at 55 k-points): 11 to 18 s each on 4 vCPUs, summing to 40 s.", "Together these used 34 vCPU-minutes."]}}